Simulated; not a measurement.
{"property": "capture of carriers at a defect's level", "host": "α-Al₂O₃", "formula": "Al2O3", "space_group": "R-3c", "defect": "C on a site of O next to C on a site of O", "symbol": "C_O–C_O", "level": "(-1/-2)", "series": ["Capture at the levels of C_O–C_O in α-Al₂O₃", "Capture at the (-1/-2) level of C_O in α-Al₂O₃, alone and with a neighbouring defect"], "method": "Every value is calculated by DFT, and not measured, in our plane-wave PAW DFT code. Each is under its method's name: the screened hybrid HSE06; DD-r²SCAN, which is r²SCAN with a share of 1/ε∞ = 0.322 of unscreened exact exchange; the middle-range hybrid HISS; or plain r²SCAN, whose gap is too narrow. The cell has 190 sites, on r²SCAN's lattice, with one mean-value k-point and smooth cutoffs centred on 510 eV (HSE06 and HISS) and 540 eV (DD-r²SCAN and r²SCAN). Each charge's start came from a search of many sites, shapes and spins in r²SCAN and HSE06, on an earlier build. HSE06 relaxed those starts. To find two states that a downhill path joins, one charge's structure is then given the other charge and relaxed. Each method relaxed both states at those spins, and followed each along the line through the minima, with closed shells kept unpolarised. Lower electronic states were searched for at both minima's structures, and not at the other points. The points take a looser SCF tolerance than the default, which moved a test's energy by under 0.2 meV. Where the carrier leaves its orbital on the defect, the difference of the two curves is extended as a straight line. Levels have Kumagai and Oba's correction (Phys. Rev. B 89, 195205), and count from that method's own band edges. The ions beyond the cell are added, as a second vibration that a point charge displaces, to the relaxation energies, Huang–Rhys factors, light, barriers and cross-sections. Cross-sections follow Alkauskas, Yan and Van de Walle (Phys. Rev. B 90, 075202), on each method's anharmonic curves. All take HSE06's electron–phonon coupling with the bands within 26 meV of the edge, uncorrected for the cell's charge, and a point charge's Sommerfeld factor at HSE06's harmonic mean mass. That analysis is by our own code. There is no spin–orbit coupling, dispersion term, vibrational entropy or narrowing of the gap by vibrations.", "lab_check": {"result": "This kind missed most of the marks that were set before it was compared with measurements. Only its levels passed. The figures are HSE06's, mostly for Si, Ge and GaN, and no gate oxide or silicon nitride was checked.", "levels": "Passed in HSE06 and DD-r²SCAN, and missed in the other two. 55 of 57 were found, and missed by 0.13 eV on average (10% of the gap), and by up to 0.67. DD-r²SCAN's missed by 0.13, HISS's by 0.18 and r²SCAN's by 0.28. Differences within a host missed by 0.14 eV, which is 90% of their mean size, though those over 0.2 eV had the right sign in 93% of pairs. The only three in oxides (Ga₂O₃ and ZnO) were all about 0.4 eV too shallow (34 to 71% of their depth). HSE06's gaps of GaN and AlN are 8% too narrow, and the other hybrids' 5 to 16% too wide. Oxides' gaps may be further off.", "relaxation_energies": "Missed. 20 were too large by 0.17 eV on average (53% of the measured mean), as an offset and not a factor, and the other hybrids' were larger still. In GaN about 0.07 eV of that comes from how the measured ones are defined. Changes within a host were good to 28%, and those over 0.1 eV had the right sign in 96% of pairs. Ten phonon energies were 37% too low, largely as they leave out the ions beyond the cell.", "light": "Missed. All 16 energies were too low, by 0.45 eV on average (17%; DD-r²SCAN's missed by 12% and HISS's by 11%) and by up to 1.3 in ZnO, though changes over 0.2 eV within a host all had the right sign. Ten widths in GaN were within 11% on average, but their order was unreliable.", "cross_sections": "Missed badly. 30 of 44 got a value. The 16 that release under three times their relaxation energy were off by a median factor of 10, and by up to 10⁵. The other 14 were off by a median factor of about 6,000, and by up to 10¹⁰ or more, nearly all too low, as were all 7 at attractive centres.", "barriers": "Missed. The cross-sections' own had a value for only 11, which missed by 0.02 eV on average, or as much as their size. Of the 16 classical barriers on the curves, 8 were under 0.1 eV, and the rest were 0.12 to 2.3 eV. So a high barrier or a small cross-section here doesn't show that the real capture is slow."}, "known_error": "A random sample, of 69 levels of 25 defects, was repeated in HSE06 in a cell about twice as large, at one k-point. In gaps over 2 eV the levels moved by 0.3% of the gap on average, the relaxation energies by 1.5% of their mean and the barriers by 5% of theirs. In narrower gaps those were 1.3%, 7% and 27%, the last mostly in a few cases. Cross-sections typically moved under twofold, but at worst by over 10⁵ (in Ge). By the later, fuller set of those repeats, about one in nine distances between the minima, and one in seven Huang–Rhys factors, moved by 10% or more. Searching 26 crossings in all coordinates changed their barriers by about 20% of their mean, and lowered 5 by over 0.1 eV. In a small cell, VASP's HSE06 repeated 172 sums of the two relaxation energies to 0.3% of their mean in the wider gaps, and to 0.5% in the narrower. In one more it ended in another electronic state, and was 55% higher. A barrier that rests on an extended curve is rough. Searching 61 defects again, with three times the random moves, found a lower state at 7 of their 183 stable charges (4%).", "definitions": "Q is the mass-weighted distance along the straight line from the higher charge's minimum (x = 0) to the lower's (x = 1). A charge's relaxation energy is its energy at the other's structure above its own minimum. Its phonon energy is from the cell's curvature along Q about that minimum, and its Huang–Rhys factor counts the phonons in its relaxation. A barrier on the curves is the least classical energy at which the two states meet, with the carrier at its band's edge. Tunnelling or a crossing off the line can make a real activation energy far lower, and a repulsive centre's field adds to it. Marcus's is (released − λ)²/4λ, for the mean relaxation energy λ, where the two are within twofold. A capture is inverted if it releases more than the final charge's relaxation energy. Light's energies are vertical ones, between the level and that band's edge. They're given where they lie in the gap and both charges keep the carrier on the defect, and don't show that it glows. A width is at half height, for a Gaussian. It takes one vibration along the line for all those in the cell, and so is narrower than they would give wherever soft and stiff ones both take part. A cross-section is for direct capture by many phonons alone, into one final structure, and is the coefficient over √(3kT/m), with the density-of-states mass. It leaves out capture through excited or hydrogen-like states, other vibrations, Auger capture and light, so a real one can be far larger. The carrier is taken to be in its band, though many oxides trap holes by themselves. A host's atom between the sites, with an empty site beside it, has sometimes just swung aside by about 1 Å, with its bonds whole. A small v is a vacancy.", "band_gap_eV": {"HSE06": 8.11, "DD-r²SCAN": 10.15, "HISS": 9.45, "r²SCAN": 7.15}, "level_above_valence_band_eV": {"HSE06": 5.28, "DD-r²SCAN": 6.44, "HISS": 5.99, "r²SCAN": 4.52}, "distance_between_the_minima_u½Å": {"HSE06": 1.62, "DD-r²SCAN": 1.67, "HISS": 1.68, "r²SCAN": 1.61}, "longest_move_of_an_atom_Å": {"HSE06": 0.27, "DD-r²SCAN": 0.27, "HISS": 0.27, "r²SCAN": 0.28}, "part_of_each_relaxation_energy_from_ions_beyond_the_cell_eV": 0.39, "states": [{"charge": -1, "net_spin_μB": 1, "structure_in_HSE06": "One C lies 0.71 Å from a 4-fold site of O, with 1 C at 1.59 Å, 3 Al at 1.94 to 1.99 Å and 1 O at 2.51 Å. One C lies 0.46 Å from a 4-fold site of O, with 1 C at 1.59 Å and 4 Al at 1.92 to 2.13 Å. Those two atoms are 1.59 Å apart.", "relaxation_energy_eV": {"HSE06": 1.46, "DD-r²SCAN": 1.54, "HISS": 1.54, "r²SCAN": 1.43}, "phonon_energy_meV": {"HSE06": 63, "DD-r²SCAN": 64, "HISS": 63, "r²SCAN": 64}, "Huang_Rhys_factor": {"HSE06": 20.0, "DD-r²SCAN": 22.0, "HISS": 22.0, "r²SCAN": 20.0}}, {"charge": -2, "net_spin_μB": 0, "structure_in_HSE06": "One C lies 0.45 Å from a 4-fold site of O, with 1 C at 1.85 Å and 4 Al at 1.86 to 2.23 Å. One C lies 0.44 Å from a 4-fold site of O, with 1 C at 1.85 Å and 4 Al at 1.89 to 2.06 Å. Those two atoms are 1.85 Å apart.", "relaxation_energy_eV": {"HSE06": 1.43, "DD-r²SCAN": 1.51, "HISS": 1.5, "r²SCAN": 1.44}, "phonon_energy_meV": {"HSE06": 58, "DD-r²SCAN": 58, "HISS": 57, "r²SCAN": 58}, "Huang_Rhys_factor": {"HSE06": 22.0, "DD-r²SCAN": 23.0, "HISS": 23.0, "r²SCAN": 22.0}}], "electron_capture": {"reaction": "C_O–C_O(-1) + e⁻ → C_O–C_O(-2)", "centre": "repulsive", "energy_released_eV": {"HSE06": 2.84, "DD-r²SCAN": 3.71, "HISS": 3.45, "r²SCAN": 2.63}, "Marcus's_barrier_eV": {"HSE06": 0.34, "DD-r²SCAN": 0.78, "HISS": 0.61, "r²SCAN": 0.25}, "emitted_light_eV": {"HSE06": 1.4, "DD-r²SCAN": 2.2, "HISS": 1.95, "r²SCAN": 1.19}, "its_width_at_0_K_eV": {"HSE06": 0.75, "DD-r²SCAN": 0.76, "HISS": 0.76, "r²SCAN": 0.75}, "absorbed_light_that_frees_the_carrier_eV": {"HSE06": 4.29, "DD-r²SCAN": 5.24, "HISS": 5.0, "r²SCAN": 4.06}, "direct_multiphonon_cross_section_at_300_K_cm²": {"HSE06": 5e-21, "DD-r²SCAN": 2.2e-24, "HISS": 3.2e-23, "r²SCAN": 3e-20}, "its_range_among_the_hybrids_in_decades": 3.4, "in_HSE06": {"coupling_eV_per_u½Å": 0.012, "coupling_taken_at": "C_O–C_O(-2)", "Sommerfeld_factor_at_300_K": 0.011, "coefficient_at_300_K_cm³_per_s": 9.5e-14, "cross_section_cm²": {"150 K": 8.7e-22, "450 K": 1.8e-20}, "its_activation_energy_near_300_K_eV": 0.07}}, "hole_capture": {"reaction": "C_O–C_O(-2) + h⁺ → C_O–C_O(-1)", "centre": "attractive", "energy_released_eV": {"HSE06": 5.28, "DD-r²SCAN": 6.44, "HISS": 5.99, "r²SCAN": 4.52}, "barrier_rests_on_an_extended_curve_in": "HSE06, DD-r²SCAN, HISS and r²SCAN", "barrier_on_the_curves_eV": {"HSE06": "over 2.5", "DD-r²SCAN": "over 2.5", "HISS": "over 2.5", "r²SCAN": "over 2.5"}, "Marcus's_barrier_eV": {"HSE06": "over 2.5", "DD-r²SCAN": "over 2.5", "HISS": "over 2.5", "r²SCAN": 1.66}, "emitted_light_eV": {"HSE06": 3.82, "DD-r²SCAN": 4.91, "HISS": 4.45, "r²SCAN": 3.09}, "its_width_at_0_K_eV": {"HSE06": 0.74, "DD-r²SCAN": 0.76, "HISS": 0.76, "r²SCAN": 0.72}, "absorbed_light_that_frees_the_carrier_eV": {"HSE06": 6.71, "DD-r²SCAN": 7.95, "HISS": 7.49, "r²SCAN": 5.96}, "doubts_on_the_cross_section": "In HSE06 the capture releases over three times its relaxation energy, where one vibration gives far too little, and other routes usually take over. An attractive centre often captures much faster through its hydrogen-like states.", "direct_multiphonon_cross_section_at_300_K_cm²": {"HSE06": "under 1e-24", "DD-r²SCAN": "under 1e-24", "HISS": "under 1e-24", "r²SCAN": "under 1e-24"}, "in_HSE06": {"coupling_eV_per_u½Å": 0.015, "coupling_taken_at": "C_O–C_O(-1)", "Sommerfeld_factor_at_300_K": 31.0}}, "agreement_between_methods": {"the_level_lies": {"in the gap's upper half": "HSE06, DD-r²SCAN, HISS and r²SCAN"}, "the_lower_barrier_on_the_curves_is": {"the electron's": "HSE06, DD-r²SCAN, HISS and r²SCAN"}, "the_electron's_capture_is": {"inverted": "HSE06, DD-r²SCAN, HISS and r²SCAN"}, "the_hole's_capture_is": {"inverted": "HSE06, DD-r²SCAN, HISS and r²SCAN"}, "range_of_λ_among_the_hybrids_as_percent_of_its_mean": 5}, "atoms_in_HSE06": {"orbital_that_takes_the_carrier": "By Löwdin's projections at x = 0.5 and one k-point, which can make like atoms differ, it has 50% on C1 (mostly p), 19% on C2 (mostly p) and 10% on Al2 (mostly p), and 0% on the half of the atoms that is furthest from the defect.", "bonds_and_near_distances_that_change_most_Å_from_-1_to_-2": ["Al7–C1 2.643 → 2.226", "C1–C2 1.593 → 1.850", "Al7–O3 1.849 → 1.982", "Al2–C1 1.948 → 1.864", "O1–Al2 2.332 → 2.407", "Al2–O2 1.843 → 1.916"], "columns": "atom | place at x = 0, in Å from the defect's middle | move to x = 1, in Å | moments at x = 0 and 1, in μB | Bader charges likewise", "nearest_atoms": ["C1 | -0.33 -0.38 0.62 | 0.03 -0.18 0.20 | 0.42 0.00 | -1.78 -2.34", "C2 | 0.33 0.38 -0.62 | 0.00 -0.01 -0.04 | 0.16 0.00 | -2.08 -2.27", "Al1 | -1.17 0.66 -1.80 | 0.00 0.01 0.03 | 0.05 0.00 | 2.55 2.54", "Al2 | 1.59 -0.67 0.40 | -0.06 0.01 0.07 | 0.11 0.00 | 2.53 2.52", "Al3 | -1.07 0.78 1.98 | 0.00 -0.03 -0.03 | 0.03 0.00 | 2.54 2.53", "Al4 | 1.22 2.05 -0.09 | -0.01 -0.04 0.00 | 0.02 0.00 | 2.53 2.53", "Al5 | -0.99 -2.05 -0.25 | 0.00 0.03 -0.02 | 0.03 0.00 | 2.55 2.55", "Al6 | 1.16 -0.76 -2.21 | -0.01 0.00 0.04 | 0.01 0.00 | 2.55 2.55", "O1 | 0.60 -2.16 -1.10 | -0.03 -0.03 -0.03 | 0.00 0.00 | -1.73 -1.73", "Al7 | -1.14 -2.08 2.47 | 0.06 0.10 -0.12 | 0.01 0.00 | 2.58 2.57", "O2 | 2.84 -0.76 -0.95 | -0.01 -0.01 0.02 | 0.01 0.00 | -1.74 -1.74", "O3 | -2.02 -3.45 3.34 | 0.01 0.03 -0.02 | 0.00 0.00 | -1.73 -1.72"]}, "curves_in_HSE06": {"columns": "x | Q in u½Å | the cell's energy in eV above its own minimum, of C_O–C_O(-1) | of C_O–C_O(-2). Brackets mark a point that the curve leaves out, as one charge's electrons are changing their state there or before it, and a dash one that wasn't obtained.", "points": ["-1.25 | -2.03 | 2.631 | 6.180", "-0.96 | -1.55 | 1.428 | 4.455", "-0.66 | -1.06 | 0.627 | 3.054", "-0.35 | -0.56 | 0.163 | 1.942", "0.00 | 0.00 | 0.000 | 1.038", "0.25 | 0.41 | 0.075 | 0.575", "0.50 | 0.81 | 0.286 | 0.254", "0.75 | 1.22 | 0.618 | 0.064", "1.00 | 1.62 | 1.062 | 0.000", "1.37 | 2.23 | 1.934 | 0.151", "1.73 | 2.81 | 3.066 | 0.634", "2.06 | 3.34 | (4.367) | 1.453", "2.35 | 3.82 | – | 2.669"]}, "host_crystal": {"primitive_cell_Å": ["-4.7596 0.0000 0.0000", "2.3798 -4.1219 0.0000", "-2.3798 1.3740 4.3321"], "supercell_matrix": [[-2, -3, -1], [0, 2, -1], [3, 0, -1]], "nearest_image_Å": 12.7, "means_over_directions_in_r²SCAN": {"optical_permittivity": 3.1, "static_permittivity": 10.1, "mean_longitudinal_optical_phonon_meV": 108}, "masses_of_one_band_and_valley_in_HSE06": {"electron": {"density_of_states": 0.38, "harmonic_mean": 0.38}, "hole": {"density_of_states": 2.1, "harmonic_mean": 0.9}}}, "run_times": ["HSE06 relaxation and search for lower electronic states in our DFT code, 3 runs (190 atoms): 18 to 24 s each on one H100.", "HSE06 in our DFT code: both charges' relaxations, the points of both curves, and the searches for lower electronic states (190 atoms): 152 s on one H100.", "HSE06 relaxation of the perfect supercell, and band edges in the primitive cell, in our DFT code (190 atoms): 22 s on one H200.", "HSE06 electron–phonon couplings with the band edges in our DFT code (190 atoms): 112 s on one H100.", "DD-r²SCAN in our DFT code: both charges' relaxations, the points of both curves, and the searches for lower electronic states (190 atoms): 245 s on one H100.", "DD-r²SCAN relaxation of the perfect supercell, and band edges in the primitive cell, in our DFT code (190 atoms): 14 s on one H200.", "HISS in our DFT code: both charges' relaxations, the points of both curves, and the searches for lower electronic states (190 atoms): 211 s on one H100.", "HISS relaxation of the perfect supercell, and band edges in the primitive cell, in our DFT code (190 atoms): 28 s on one H200.", "r²SCAN in our DFT code: both charges' relaxations, the points of both curves, and the searches for lower electronic states (190 atoms): 730 s on 32 vCPUs (Intel Xeon 6975P-C).", "r²SCAN relaxation of the perfect supercell, and band edges in the primitive cell, in our DFT code (190 atoms): 12 s on 32 vCPUs (AMD EPYC)."]}